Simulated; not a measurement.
{"formula": "Ta4MoIr5", "space_group": "P4/mmm", "property": "orbital make-up of the electronic states", "method": {"name": "r²SCAN, with Löwdin's projections of the states", "program": "our DFT code", "known_error": "In our tests on 61 crystals, our DFT code and VASP agreed within 0.05 eV on a centre and 1 point on a share nine times in ten, but another choice of orbitals often changes a share by 10 to 60% of itself, and typically moves a centre by 0.1 eV, or by 0.3 for an early metal's d and 0.7 for a metal's p."}, "notes": ["Our DFT code projects the states on free atoms' orbitals, made orthogonal by Löwdin's method, and our own script averages over energy, so counts and shares are approximate.", "A shell's centre is the mean energy of the middle 80% of its filled states, over all its element's atoms, and its marks are the means around their 10% and 90% points. Its count includes its share of the bonds, so a formally empty shell has one too.", "Energies are from the Fermi level, and states are counted down to −12 eV, or −17 for Ta 5d and Mo 4d. A shell may have gaps between its marks, so its centre is a mean and needn't be a level. Weight in a distant band can pull a mark far out, and the centre too.", "Densities of states are of both spins, and are converged to about 5%, except beside narrow peaks and in dips. Those at the Fermi level are averaged over about 0.1 eV, so beside a steep edge they take in its tail.", "The rest of the states lies in shells that aren't named, such as most elements' outer s, or in no orbital, as between the atoms. Most metals' empty p shells aren't projected on, so their neighbours' counts and shares take in part of that weight.", "These states are calculated without spin–orbit coupling, which would split Ir 5d and Ta 5d."], "values": {"filled_shells": {"Ta 5d": {"electrons_per_atom": 3.9, "centre_eV": -2.91, "lower_mark_eV": -5.8, "upper_mark_eV": -0.4}, "Mo 4d": {"electrons_per_atom": 5.2, "centre_eV": -2.96, "lower_mark_eV": -5.7, "upper_mark_eV": -0.6}, "Ir 5d": {"electrons_per_atom": 7.9, "centre_eV": -3.4, "lower_mark_eV": -5.6, "upper_mark_eV": -1.1}}, "states_at_the_fermi_level_per_eV_per_atom": 0.7, "mean_states_per_eV_per_atom_in_ranges_from_the_fermi_level": {"−1.5 to 0 eV": 0.92, "−0.3 to 0 eV": 0.74, "0 to 0.3 eV": 0.64, "0 to 1.5 eV": 0.55}, "shares_at_the_fermi_level_percent": {"Ta 5d": 49, "Ir 5d": 27, "Mo 4d": 12, "the rest": 12}, "states_at_the_fermi_level_per_eV_per_atom_of_its_element": {"Ta 5d": 0.86, "Mo 4d": 0.84, "Ir 5d": 0.37}}, "structure": {"cell": {"a": 2.842, "c": 19.322}, "sites": [["Ta", "2g", 0, 0, 0.1992], ["Ta", "2g", 0, 0, 0.3996], ["Mo", "1a", 0, 0, 0], ["Ir", "1d", 0.5, 0.5, 0.5], ["Ir", "2h", 0.5, 0.5, 0.0969], ["Ir", "2h", 0.5, 0.5, 0.2996]], "relaxed_in": "r²SCAN", "starting_structure": "a calculated one from the Alexandria database"}, "ground_state": {"method": "r²SCAN", "program": "our DFT code", "energy_above_hull_meV_per_atom": 52, "magnetic_order": "none"}, "notes_on_the_results": {"notes": ["Within 1.5 eV of the Fermi level the density of states, per eV and atom and averaged over about 0.1 eV, is highest (1.02) at −0.80 eV. Within 1.5 eV of the Fermi level it is lowest (0.41) at +0.80 eV."]}, "run_times": {"this_property": ["Our DFT code, r²SCAN single point with density of states (10 atoms, 432 k-points, 2,116-point k-mesh for the density of states): 21 s on 16 vCPUs (AMD EPYC)."]}}